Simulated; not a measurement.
{"formula": "TlCuPdCl6", "space_group": "C2", "property": "effective masses", "method": {"name": "r²SCAN+rVV10 without spin–orbit coupling or phonons, as the bare bands' conductivity masses, averaged over each edge's carriers at 300 K", "program": "The DFT code and BoltzTraP2 26.3.1", "known_error": "We have no test on magnets, whose masses depend strongly on the functional."}, "notes": ["A carrier's mass is the harmonic mean over directions.", "The distance to the next band is the least at one k-point, among the states within 0.1 eV of the edge.", "Spin–orbit coupling on its heavy atoms can change the masses markedly.", "The moments are held in their order, which a real crystal may have lost at 300 K. Another order, even of nearly the same energy, can halve or double a heavy mass.", "The remaining notes are on the crystal's structure and ground state.", "r²SCAN binds monovalent Cu in halides too weakly against divalent Cu and the metal, by 0.3 to 0.5 eV for each Cu atom in our tests against measurement. So it makes the real CuCl, CuBr and CuI unstable, and halides with less Cu too stable.", "Without a U, the gap in r²SCAN+rVV10 of a compound with moments on an open d shell can be several times too narrow.", "r²SCAN+rVV10 can choose the wrong magnetic order, or give one to a crystal that really has none."], "caution": "Some of these results are doubtful; see the notes after them.", "structure": {"cell": {"a": 6.598, "b": 10.388, "c": 6.855, "beta": 93.9}, "sites": [["Tl", "2a", 0, 0, 0], ["Cu", "2b", 0, 0.6801, 0.5], ["Pd", "2b", 0, 0.3447, 0.5], ["Cl", "4c", 0.124, 0.5141, 0.702], ["Cl", "4c", 0.1565, 0.1931, 0.7095], ["Cl", "4c", 0.1741, 0.8277, 0.69]], "relaxed_in": "r²SCAN+rVV10", "starting_structure": "a calculated one from the Alexandria database"}, "values": {"electron_mass_mₑ": 2.3, "electron_masses_by_direction_mₑ": {"at 10° from [101]": 1.1, "along b": 4.2, "at 12° from [10−1]": 7.3}, "electron_density_of_states_mass_mₑ": 3.3, "effective_density_of_conduction_states_at_300_K_per_cm3": 1.5e+20, "distance_to_the_next_conduction_band_of_its_spin_eV": 0.16, "hole_mass_mₑ": 2.5, "hole_masses_by_direction_mₑ": {"at 5° from [10−1]": 1.1, "at 7° from [101]": 4.2, "along b": 16}, "hole_density_of_states_mass_mₑ": 2.9, "effective_density_of_valence_states_at_300_K_per_cm3": 1.3e+20, "distance_to_the_next_valence_band_of_its_spin_eV": 0.32}, "ground_state": {"method": "r²SCAN+rVV10", "program": "dft", "energy_above_hull_meV_per_atom": 81, "magnetic_order": "antiferromagnetic"}, "notes_on_the_results": {"notes": ["The gap of these bands, 0.42 eV, is well under HSE06's, 1.57, but HSE06 can overstate the gaps of such compounds, so either may be the nearer.", "The magnetic cell is twice as large as the crystal's primitive cell. That folds the bands, so the next band can be the same one, brought from another wavevector.", "The remaining notes are on the crystal's structure and ground state.", "The crystal's relaxation began in space group P312 with 9 atoms in the primitive cell, and didn't keep that symmetry.", "Against the structure on which the magnetic orders were first compared, the lowest one's relaxation strains the crystal by up to 7.6% and shifts atoms by up to 0.16 Å."]}, "run_times": {"this_property": ["r²SCAN+rVV10 single point with band energies, 6 runs (18 atoms, 256 k-points, spin-polarised): from 1.9 min (bands at 42 k-points) to 6.0 min (bands at 274 k-points) on 16 vCPUs (Intel Xeon), summing to 26 min.", "BoltzTraP2, band interpolation and Boltzmann transport (18 atoms, 12 bands, 542 irreducible k-points): 6 s on 4 vCPUs (AMD EPYC).", "Together these used 7.0 vCPU-hours."]}}